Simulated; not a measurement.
{"material": "amorphous SiO₂/largely crystalline HfO₂ with an oxide layer of 75% P and 25% Nd", "family": "dipole layers between amorphous silica and largely crystalline hafnia", "design": {"dopant": "P", "codopant": "Nd", "share": 25}, "added_cations_1e14_per_cm2": {"Nd": 1.81, "P": 5.44}, "method": "Learned potentials made this structure. NEP89 quenched the two films, and PET-MAD relaxed them, and then, with every mass set to 25 u, melted the middle of the stack at 5000 K, held it at 3200 K for 4.5 ps, cooled it to 1400 K in 9 ps and then to 100 K, and relaxed it. r²SCAN in our DFT code at 500 eV (PAW, Γ point, dipole correction) then relaxed it for up to 12 steps, towards 0.12 eV/Å. Atoms tagged 0 stayed where the potentials put them, and those tagged 2 moved as one body. The undoped stacks' and crystalline oxides' values were calculated beforehand in our DFT code, with the same PAW files. A threshold shift is the vacuum step of a blank, which is the same stack with a layer of HfO₂, less this stack's. The learned potential is poor for open 4f shells, so it melted La in place of Nd, and only the DFT relaxation tells the two apart. There Nd is trivalent, with its 4f electrons held in the core, so their levels are left out of the gap. In trials with P alone, no chain of bonds joined the silica to the hafnia in 3 of 16 cells. The shift of such a cell is that of two separate faces with the oxide between them, and not of a bonded gate stack.", "check_against_measurements": "This method missed its check: for six elements, differences between mean shifts were 0.32 V off, where 0.25 was allowed and predicting no change gives 0.44. That supports a large change's direction, and not its size. The other quantities are unchecked. No measured shift was compared for Nd. No measured shift was compared for P.", "limits": "There is no silicon channel, gate metal or fixed charge, and the layer was put at the interface by hand. The potentials have no explicit long-range electrostatics. PET-MAD's energies favour large dipoles more than r²SCAN's do, so it probably exaggerates differences between layers. The slab's free faces can set its gap. The melt's height is fixed by an assumed volume for each oxide, which the added thickness mostly repeats.", "note": "This is one small glass. Its step scatters from glass to glass by 0.6 to 1.2 V, depending on the layer, so only the mean of many is a prediction. A state's shares are as our DFT code divides it among the atoms, and another division would give other shares.", "caution": "Some of these results are doubtful; see the notes after them.", "zero_of_the_shifts": "The blank only adds HfO₂ to HfO₂, which should shift nothing, yet its vacuum step lies 0.26 ± 0.05 V from that of the stack with no layer, for an unknown cause. So the zero of these shifts is unsure by about that much, and those from the blank were mostly more negative than the measured ones.", "threshold_shift_of_all_cells_V": {"mean": -0.706, "standard_error": 0.099, "cells": 126, "mean_from_the_stack_with_no_layer": -0.432}, "r2SCAN": {"vacuum_step_hafnia_less_silica_eV": -0.195, "slab_gap_eV": 3.952, "highest_filled_state_shares": {"O": 0.96, "Si": 0.0, "Hf": 0.04, "P": 0.0, "Nd": 0.0}, "lowest_empty_state_shares": {"O": 0.38, "Si": 0.0, "Hf": 0.61, "P": 0.01, "Nd": 0.0}, "threshold_shift_V": -0.781, "largest_force_left_eV_per_angstrom": 0.648, "dopants": {"Nd": {"effective_coordination_number": 4.65, "oxygen_bond_angstrom": 2.317, "share_of_its_oxygens_on_Si": 0.0, "share_of_its_oxygens_on_Hf": 0.4}, "P": {"effective_coordination_number": 3.96, "oxygen_bond_angstrom": 1.54, "share_of_its_oxygens_on_Si": 0.08, "share_of_its_oxygens_on_Hf": 0.67}}, "Si_O_Si_bridges": 47, "oxygens_on_one_Si": 2, "O_O_bonds": 0}, "structure_from_the_learned_potentials": {"cell_angstrom": [10.5, 10.5, 30.0], "elements": "O O O O O O Si O Si Si Si O O O O O Si Si Si O O O O O O Si Si Si O O O Si O O O O Si O O O O Si O O O O Si Si O O Si Si O O Si O O O O O Si Si Si Si O O O Si O O O Si O O Hf O O Hf O Hf O O O Hf O Hf O O O O Hf O Hf Hf Hf Hf O O O O O O Hf O O O Hf O Hf O O O O Hf O O Hf Hf O O O Hf O O Hf O Hf O O O Hf Hf O O O Hf Hf O O O O Hf O O O P P O O O O P O Nd O P O O O Nd O O O O P O O P O O", "tags": "10111001101101000101001001100010000101111001000010001111001111100101010121112212222122111221211121121122211112112222121221122112211122122111222111111111111111111111111111", "positions_angstrom": [[7.752, 2.649, 9.595], [5.072, 6.774, 6.321], [5.84, 5.8, 9.561], [7.911, 4.456, 11.509], [1.055, 8.189, 11.814], [7.881, 7.636, 5.984], [1.552, 8.604, 6.326], [5.798, 8.482, 10.365], [4.298, 5.341, 9.574], [4.148, 9.952, 6.159], [8.301, 0.218, 11.511], [3.723, 6.275, 10.8], [2.979, 3.093, 6.228], [3.546, 2.024, 12.173], [3.766, 5.393, 8.051], [9.77, 1.144, 8.415], [4.413, 2.364, 6.46], [5.812, 9.062, 11.853], [8.202, 1.289, 8.819], [4.072, 3.829, 10.141], [1.189, 4.68, 7.81], [5.832, 3.13, 6.152], [1.883, 0.09, 11.989], [2.469, 7.542, 7.191], [9.342, 5.638, 5.262], [0.809, 6.652, 11.433], [3.409, 0.453, 11.676], [9.357, 4.074, 5.709], [6.7, 7.83, 8.175], [0.802, 9.751, 7.19], [1.084, 6.492, 9.823], [0.252, 5.694, 8.671], [4.373, 0.968, 5.611], [9.897, 6.681, 7.67], [2.63, 5.498, 5.728], [7.969, 6.912, 10.337], [3.447, 0.871, 8.613], [8.335, 1.78, 11.944], [0.689, 9.845, 9.765], [5.974, 2.77, 11.609], [9.84, 6.176, 11.859], [7.42, 2.819, 6.431], [1.883, 1.278, 8.429], [4.069, 4.409, 12.708], [0.444, 3.66, 5.621], [4.423, 2.023, 8.048], [1.805, 4.212, 6.353], [0.62, 0.262, 8.429], [7.056, 10.006, 12.258], [3.784, 10.035, 7.751], [9.432, 7.019, 6.13], [6.34, 7.835, 6.598], [4.459, 9.862, 12.244], [9.616, 4.922, 9.56], [6.566, 7.251, 9.637], [1.768, 5.722, 12.353], [8.34, 2.939, 5.023], [7.462, 1.465, 7.365], [5.993, 7.657, 12.687], [3.794, 0.556, 10.129], [4.46, 3.246, 11.594], [8.793, 5.591, 10.789], [3.356, 5.855, 12.327], [3.541, 6.37, 6.776], [8.438, 3.956, 7.107], [7.94, 0.098, 9.9], [2.795, 9.296, 5.453], [7.52, 2.941, 11.165], [5.598, 9.187, 6.033], [9.717, 10.077, 11.896], [0.24, 7.899, 5.587], [0.689, 9.687, 11.37], [7.811, 3.093, 22.959], [4.544, 5.177, 17.952], [2.749, 6.645, 20.78], [2.712, 2.624, 18.681], [7.811, 10.094, 22.959], [3.972, 1.339, 23.456], [5.736, 6.167, 14.611], [1.307, 6.588, 24.551], [7.855, 1.341, 24.916], [10.339, 6.59, 23.157], [10.338, 3.09, 23.159], [2.613, 3.278, 20.716], [2.602, 4.839, 24.927], [1.308, 3.088, 24.551], [8.846, 2.75, 19.966], [1.313, 8.008, 20.748], [0.277, 1.346, 17.627], [7.854, 4.84, 24.914], [6.562, 3.088, 24.546], [3.898, 8.234, 21.374], [9.225, 4.839, 23.443], [2.988, 9.988, 20.887], [2.492, 4.44, 17.596], [8.765, 1.34, 18.45], [0.161, 1.338, 24.972], [1.586, 10.293, 19.54], [0.617, 3.357, 20.71], [5.415, 1.338, 24.977], [9.116, 8.326, 21.34], [4.108, 7.393, 16.643], [1.308, 10.088, 24.552], [0.16, 4.84, 24.973], [2.561, 6.592, 22.97], [4.769, 1.411, 14.409], [2.207, 0.752, 17.809], [9.171, 4.914, 21.196], [3.237, 2.593, 14.523], [10.337, 10.088, 23.16], [5.132, 8.696, 14.734], [3.711, 4.837, 21.37], [5.086, 10.088, 23.164], [6.561, 6.587, 24.545], [2.602, 1.342, 24.928], [5.414, 8.337, 24.977], [5.546, 4.978, 16.215], [9.225, 1.339, 23.444], [4.49, 0.5, 17.44], [2.56, 3.093, 22.968], [7.812, 6.592, 22.958], [8.157, 6.697, 20.786], [0.887, 3.95, 16.513], [2.602, 8.341, 24.925], [3.974, 8.338, 23.454], [8.471, 4.883, 15.46], [0.337, 2.142, 15.552], [5.414, 4.838, 24.976], [7.854, 8.34, 24.913], [2.283, 9.113, 17.232], [5.52, 7.104, 18.363], [10.275, 8.825, 19.731], [0.16, 8.337, 24.973], [5.086, 3.088, 23.164], [6.354, 6.786, 20.108], [6.562, 10.087, 24.546], [9.225, 8.338, 23.443], [6.825, 6.214, 17.216], [3.377, 1.439, 21.281], [4.692, 10.242, 19.797], [5.086, 6.588, 23.162], [3.972, 4.838, 23.455], [2.56, 10.094, 22.969], [6.013, 9.101, 17.998], [8.238, 9.207, 14.906], [9.279, 9.725, 15.885], [2.835, 7.714, 17.418], [3.699, 4.129, 15.763], [9.174, 7.246, 19.1], [3.746, 6.993, 13.427], [1.342, 2.605, 13.942], [5.476, 10.474, 18.518], [10.378, 0.092, 15.236], [6.223, 0.157, 15.431], [9.858, 8.634, 16.817], [9.805, 3.914, 20.125], [9.99, 4.722, 18.877], [6.654, 0.942, 18.642], [9.29, 10.467, 19.697], [9.66, 6.15, 17.036], [2.176, 5.118, 19.483], [3.405, 7.577, 18.915], [2.367, 1.547, 15.987], [8.516, 3.089, 17.236], [5.166, 7.415, 13.988], [1.792, 6.586, 17.196], [6.567, 3.284, 15.728], [8.128, 3.44, 15.795], [8.403, 0.221, 16.768], [8.842, 2.458, 14.866]]}, "structure_after_r2SCAN": {"cell_angstrom": [10.5, 10.5, 30.0], "elements": "O O O O O O Si O Si Si Si O O O O O Si Si Si O O O O O O Si Si Si O O O Si O O O O Si O O O O Si O O O O Si Si O O Si Si O O Si O O O O O Si Si Si Si O O O Si O O O Si O O Hf O O Hf O Hf O O O Hf O Hf O O O O Hf O Hf Hf Hf Hf O O O O O O Hf O O O Hf O Hf O O O O Hf O O Hf Hf O O O Hf O O Hf O Hf O O O Hf Hf O O O Hf Hf O O O O Hf O O O P P O O O O P O Nd O P O O O Nd O O O O P O O P O O", "tags": "10111001101101000101001001100010000101111001000010001111001111100101010121112212222122111221211121121122211112112222121221122112211122122111222111111111111111111111111111", "positions_angstrom": [[7.744, 2.63, 9.609], [5.072, 6.774, 6.321], [5.876, 5.723, 9.499], [8.005, 4.406, 11.538], [1.14, 8.175, 11.784], [7.881, 7.636, 5.984], [1.552, 8.604, 6.326], [5.829, 8.22, 10.628], [4.323, 5.29, 9.575], [4.148, 9.952, 6.159], [8.351, 0.162, 11.495], [3.748, 6.282, 10.742], [2.979, 3.093, 6.228], [3.639, 2.006, 12.205], [3.766, 5.393, 8.051], [9.77, 1.144, 8.415], [4.413, 2.364, 6.46], [5.856, 8.994, 12.057], [8.202, 1.289, 8.819], [4.099, 3.792, 10.176], [1.189, 4.68, 7.81], [5.832, 3.13, 6.152], [1.939, 0.093, 11.985], [2.469, 7.542, 7.191], [9.342, 5.638, 5.262], [0.846, 6.65, 11.4], [3.475, 0.479, 11.7], [9.357, 4.074, 5.709], [6.7, 7.83, 8.175], [0.802, 9.751, 7.19], [1.082, 6.526, 9.78], [0.252, 5.694, 8.671], [4.373, 0.968, 5.611], [9.897, 6.681, 7.67], [2.63, 5.498, 5.728], [8.022, 6.827, 10.255], [3.447, 0.871, 8.613], [8.372, 1.724, 11.936], [0.728, 9.835, 9.748], [6.018, 2.78, 11.667], [9.87, 6.208, 11.838], [7.42, 2.819, 6.431], [1.883, 1.278, 8.429], [4.208, 4.517, 12.673], [0.444, 3.66, 5.621], [4.423, 2.023, 8.048], [1.805, 4.212, 6.353], [0.62, 0.262, 8.429], [7.19, 9.86, 12.252], [3.784, 10.035, 7.751], [9.432, 7.019, 6.13], [6.34, 7.835, 6.598], [4.533, 9.894, 12.274], [9.673, 4.867, 9.564], [6.586, 7.178, 9.643], [1.795, 5.646, 12.238], [8.34, 2.939, 5.023], [7.462, 1.465, 7.365], [5.928, 7.85, 13.257], [3.804, 0.522, 10.12], [4.495, 3.253, 11.679], [8.85, 5.546, 10.79], [3.38, 5.849, 12.271], [3.541, 6.37, 6.776], [8.438, 3.956, 7.107], [7.957, 0.072, 9.881], [2.795, 9.296, 5.453], [7.546, 2.905, 11.198], [5.598, 9.187, 6.033], [9.786, 10.052, 11.868], [0.24, 7.899, 5.587], [0.767, 9.679, 11.356], [8.011, 3.521, 24.324], [4.659, 5.821, 18.929], [2.999, 7.093, 22.137], [2.858, 3.073, 20.057], [8.01, 10.522, 24.325], [4.172, 1.768, 24.821], [5.216, 6.407, 15.199], [1.507, 7.017, 25.916], [8.054, 1.77, 26.281], [10.539, 7.019, 24.522], [10.538, 3.518, 24.524], [2.805, 3.686, 22.128], [2.801, 5.267, 26.292], [1.507, 3.517, 25.917], [9.043, 3.118, 21.287], [1.615, 8.59, 22.129], [0.194, 1.824, 18.982], [8.054, 5.269, 26.279], [6.761, 3.516, 25.911], [4.148, 8.712, 22.681], [9.424, 5.268, 24.809], [3.068, 10.407, 22.272], [2.73, 4.852, 18.926], [8.534, 1.754, 19.749], [0.361, 1.767, 26.337], [1.413, 10.992, 21.224], [0.815, 3.804, 21.988], [5.614, 1.766, 26.342], [9.254, 8.737, 22.736], [4.129, 8.436, 17.906], [1.507, 10.516, 25.917], [0.36, 5.268, 26.338], [2.76, 7.02, 24.335], [4.75, 1.268, 15.553], [2.013, 1.268, 19.424], [9.377, 5.321, 22.514], [3.451, 2.549, 16.153], [10.537, 10.517, 24.526], [4.391, 8.791, 15.016], [3.91, 5.266, 22.726], [5.285, 10.517, 24.529], [6.761, 7.016, 25.91], [2.802, 1.77, 26.294], [5.614, 8.766, 26.342], [5.504, 5.614, 17.058], [9.424, 1.768, 24.809], [4.86, 0.985, 18.374], [2.759, 3.522, 24.334], [8.012, 7.021, 24.324], [8.405, 7.086, 22.056], [1.192, 4.26, 17.851], [2.802, 8.769, 26.291], [4.173, 8.767, 24.82], [8.855, 5.511, 17.33], [0.48, 2.514, 16.864], [5.614, 5.267, 26.342], [8.053, 8.768, 26.279], [2.058, 9.568, 18.976], [5.666, 7.565, 19.49], [10.403, 9.409, 21.278], [0.36, 8.766, 26.339], [5.285, 3.517, 24.529], [6.756, 7.011, 21.05], [6.761, 10.516, 25.911], [9.425, 8.767, 24.809], [6.605, 7.125, 17.846], [3.596, 1.874, 22.669], [4.206, 10.863, 20.623], [5.286, 7.016, 24.528], [4.172, 5.267, 24.821], [2.759, 10.523, 24.335], [6.06, 9.587, 19.513], [7.883, 9.88, 16.006], [8.98, 10.234, 17.024], [2.91, 8.313, 18.834], [3.918, 4.29, 17.083], [9.565, 7.749, 20.482], [3.627, 7.013, 13.373], [1.707, 2.808, 15.313], [5.452, 11.009, 19.701], [10.105, 0.63, 16.462], [5.649, -0.422, 16.577], [9.589, 8.977, 17.663], [9.97, 4.31, 21.41], [10.09, 5.136, 20.165], [6.52, 1.451, 20.234], [9.154, 10.795, 20.864], [10.137, 6.859, 18.46], [2.419, 5.625, 20.791], [3.615, 7.979, 20.217], [2.362, 1.602, 17.483], [8.099, 3.466, 18.627], [4.78, 7.553, 14.296], [2.043, 7.071, 18.449], [6.824, 4.234, 16.626], [8.267, 4.114, 17.251], [8.215, 0.567, 18.109], [9.133, 3.255, 16.329]]}, "notes_on_the_results": {"known_limit": "Where our DFT code holds a lanthanide's 4f shell in the core, it uses pslibrary's PAW files with an added f projector. That projector was set by agreement with VASP, so a repeat in VASP isn't wholly independent. "}, "run_times": ["melt and quench of 2 cells with the learned potential PET-MAD, 64 runs (170 atoms): 2,519 to 5,143 s each on 4 vCPUs (AMD EPYC, Intel Xeon).", "r²SCAN relaxation in our DFT code, 127 runs (170 atoms): 147 to 1,183 s each on 16 vCPUs (AMD EPYC, Intel Xeon).", "HSE06 single point in our DFT code, 4 runs (170 atoms): 701 to 963 s each on 16 vCPUs (Intel Xeon).", "r²SCAN relaxation in our DFT code (170 atoms): 905 s on 16 vCPUs (Intel Xeon)."]}